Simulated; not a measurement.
{"formula": "Rb2AgCdBr5", "space_group": "Cmc2_1", "property": "relaxed structure and formation energy", "method": {"name": "r²SCAN+rVV10", "program": "dft"}, "notes": ["A learned potential took the relaxation's first steps, and DFT finished it. No distortion of lower symmetry was looked for, except any that an order of spins or orbitals brings, so the crystal may be unstable against one.", "The hull is built from a list of measured and predicted phases of these elements, in the same method. Most of those were relaxed by a learned potential and then loosely by DFT, which in a few left the potential's cell as it was.", "In our tests the cohesive energies of 22 transition metals missed by 0.4 eV per atom on average, and a compound carries its elements' errors in proportion.", "A label such as Rb1 counts that element's sites, in the structure's order.", "The formation energy is relative to bcc Rb, fcc Ag, hcp Cd and solid Br₂.", "Our list of phases has no other structure of this formula, so none was compared.", "r²SCAN+rVV10 puts Cu's and Ag's filled d levels too high, so such a compound's gap is typically 1 to 2 eV too narrow, and can close."], "structure": {"cell": {"a": 4.322, "b": 19.225, "c": 13.732}, "sites": [["Rb", "4a", 0, 0.1123, 0], ["Rb", "4a", 0, 0.1338, 0.3815], ["Ag", "4a", 0, 0.4578, 0.2496], ["Cd", "4a", 0, 0.2088, 0.6749], ["Br", "4a", 0, 0.0662, 0.6422], ["Br", "4a", 0, 0.2855, 0.04], ["Br", "4a", 0, 0.3073, 0.3128], ["Br", "4a", 0, 0.3487, 0.6892], ["Br", "4a", 0, 0.493, 0.9235]], "relaxed_in": "r²SCAN+rVV10", "before_relaxation": {"source": "a calculated one from the Alexandria database", "space_group": "Cmc2_1", "cell": {"a": 4.423, "b": 20.325, "c": 14.064}, "sites": [["Rb", "4a", 0, 0.115, 0], ["Rb", "4a", 0, 0.1294, 0.3835], ["Ag", "4a", 0, 0.4412, 0.2577], ["Cd", "4a", 0, 0.2134, 0.6728], ["Br", "4a", 0, 0.0769, 0.6501], ["Br", "4a", 0, 0.2834, 0.0388], ["Br", "4a", 0, 0.3006, 0.3104], ["Br", "4a", 0, 0.3462, 0.6887], ["Br", "4a", 0, 0.4979, 0.9205]]}}, "values": {"formation_energy_eV_per_atom": -1.333, "energy_above_hull_meV_per_atom": 22, "cohesive_energy_eV_per_atom": 2.84, "band_gap_eV": 2.3, "gap_is_direct": true, "least_direct_gap_eV": 2.3, "density_g_per_cm3": 4.6, "volume_Å3_per_atom": 31.7, "magnetic_order": "none", "dimensions_of_bonding": 3, "is_polar": true, "nearest_neighbours_Å": {"Ag–Br": 2.57, "Cd–Br": 2.7, "Rb–Br": 3.31}, "neighbours": {"Rb1": "8 Br at 3.32 to 3.95 Å", "Rb2": "8 Br at 3.31 to 3.81 Å", "Ag": "4 Br (1 at 2.57, 2 at 2.66 and 1 at 3.02 Å) [AgBr₄, with angles of 90, 95, 109 and 125°]", "Cd": "6 Br at 2.70 to 2.89 Å [CdBr₆ octahedron, angles 82 to 99°]", "Br1": "2 Ag at 2.66 Å, 1 Cd at 2.78 Å and 2 Rb at 3.81 and 3.95 Å", "Br2": "2 Cd at 2.85 Å (99° apart) and 3 Rb (1 at 3.38 and 2 at 3.44 Å)", "Br3": "2 Cd at 2.89 Å, 1 Ag at 3.02 Å and 3 Rb (1 at 3.47 and 2 at 3.70 Å)", "Br4": "1 Cd at 2.70 Å and 4 Rb (2 at 3.43 and 2 at 3.46 Å)", "Br5": "1 Ag at 2.57 Å and 4 Rb (2 at 3.31 and 2 at 3.32 Å)"}, "shortest_distances_of_other_pairs_Å": {"Ag–Cd": 4.0}, "lowest_mixture_of_other_formulas": [{"formula": "Rb4CdBr6", "space_group": "R-3c", "share_of_atoms": 0.407, "formation_energy_eV_per_atom": -1.758, "structure_is_from": "the Materials Project"}, {"formula": "RbCdBr3", "space_group": "Pnma", "share_of_atoms": 0.37, "formation_energy_eV_per_atom": -1.463, "structure_is_from": "the Materials Project"}, {"formula": "AgBr", "space_group": "Fm-3m", "share_of_atoms": 0.222, "formation_energy_eV_per_atom": -0.436, "structure_is_from": "the Materials Project"}], "energy_above_that_mixture_meV_per_atom": 22}, "notes_on_the_results": {"notes": ["Through its 4 Br, Ag shares edges with 2 Cd, and corners with 2 Ag (Ag–Br–Ag 109°). Through its 6 Br, Cd shares edges with 2 Ag and 2 Cd. That count leaves out Rb.", "No moments survive from a start with parallel spins.", "The band gap is direct, at Γ. The valence bands are as high at the zone-boundary point k = (0, 1, 0), to within 0.01 eV. Here k is in the reciprocal axes of the conventional cell."], "on_the_method": {"known_error": "On compounds with a large volume per atom in our tests, it missed measured formation enthalpies by 0.06 eV per atom and volumes by 1.7% on average. Its competing phases and elements may have used any of our builds. Put on one zero, their energies agreed within 0.13 meV per atom in nine of ten, but about one magnetic run in fifty ended in another state."}}, "run_times": {"relaxation_and_ground_state": ["The learned potential PET-MAD, first guess at the structure, which DFT may not use (18 atoms): 9 s on 4 vCPUs (Intel Xeon).", "r²SCAN+rVV10 single point (18 atoms, 20 k-points, spin-polarised): 70 s on 4 vCPUs (Intel Xeon).", "r²SCAN+rVV10 single point (18 atoms, 80 k-points): 7 s on 16 vCPUs (AMD EPYC).", "r²SCAN+rVV10 relaxation (18 atoms, 20 k-points, 7 steps): 22 s on 16 vCPUs (Intel Xeon).", "r²SCAN+rVV10 single point with band energies, 2 runs (18 atoms, 20 k-points): 5 s (bands at 10 k-points) and 29 s (bands at 54 k-points) on 16 vCPUs.", "Together these used 22 vCPU-minutes."]}}